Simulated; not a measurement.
{"formula": "Mg3HfIr4", "space_group": "P4/mmm", "property": "Mössbauer parameters", "of": {"nucleus": "193Ir"}, "method": {"name": "r²SCAN", "program": "dft", "known_error": "In our tests its isomer shifts missed 7 measured ones by 0.12 mm/s on average, of a range of 2.5, but none was in an alloy."}, "notes": ["The parameters are for atoms at rest. They are calculated with harder PAW data than usual. Velocities are for the γ ray of 73 keV.", "The isomer shift is against Ir metal, from the density at the nucleus by a straight line that is fitted to the measured shifts of 7 sites. So few sites make the known error itself unsure, and five of them are complex ions, which we calculated in salts of our own choice. We have compared this nucleus's splitting with measurement in only one oxide, where they agreed.", "Spin–orbit coupling is left out, which can move the gradients at and beside Hf and Ir. In our tests it moved some heavy elements' by next to nothing, and Bi's in Bi₂Se₃ by over half."], "caution": "Some of these results are doubtful; see the notes after them.", "values": {"sites": {"Ir": {"isomer_shift_mm_per_s": 0.14, "quadrupole_splitting_mm_per_s": null}}}, "structure": {"cell": {"a": 4.428, "c": 6.261}, "sites": [["Mg", "1a", 0, 0, 0], ["Mg", "1b", 0, 0, 0.5], ["Mg", "1c", 0.5, 0.5, 0], ["Hf", "1d", 0.5, 0.5, 0.5], ["Ir", "4i", 0, 0.5, 0.2461]], "relaxed_in": "r²SCAN", "starting_structure": "a calculated one from the Alexandria database"}, "ground_state": {"method": "r²SCAN", "program": "dft", "energy_above_hull_meV_per_atom": 9, "magnetic_order": "none"}, "notes_on_the_results": {"notes": ["At Ir the quadrupole splitting comes out as 0.71 mm/s in size. That isn't given as a value, since a coarser mesh of k-points changes it by 0.17 mm/s."]}, "run_times": {"this_property": ["r²SCAN single point with electric field gradients (8 atoms, 3,042 k-points, 800 eV cutoff): 44 s on 16 vCPUs (AMD EPYC).", "r²SCAN single point with electric field gradients (8 atoms, 1,400 k-points, 800 eV cutoff): 98 s on 4 vCPUs (AMD EPYC).", "Together these used 18 vCPU-minutes."]}}